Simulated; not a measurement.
{"formula": "Mg3AgAl3Ge2", "space_group": "P-62m", "property": "electric field gradients and quadrupole couplings", "method": {"name": "r²SCAN", "program": "dft", "known_error": "In our tests on 74 crystals, 83 quadrupole couplings of various elements lay typically 10% from the measured ones, and within 25% four times in five, though small ones can be far off."}, "notes": ["The gradients are for atoms at rest. Vzz is the tensor's principal value of largest size. A coupling is the size of eQVzz/h, for the isotope's tabulated quadrupole moment Q (Stone, IAEA, INDC(NDS)-0833, 2021)."], "caution": "Some of these results are doubtful; see the notes after them.", "structure": {"cell": {"a": 6.742, "c": 4.143}, "sites": [["Mg", "3f", 0.412, 0, 0], ["Ag", "1a", 0, 0, 0], ["Al", "3g", 0.7527, 0, 0.5], ["Ge", "2d", "1/3", "2/3", 0.5]], "relaxed_in": "r²SCAN", "starting_structure": "a calculated one from the Alexandria database"}, "values": {"sites": {"Mg": {"Vzz_1e21_V_per_m2": -0.39, "asymmetry": 0.55, "isotope": "25Mg", "quadrupole_coupling_size_MHz": 1.88, "highest_NQR_line_MHz": 0.535}, "Ag": {"Vzz_1e21_V_per_m2": null}, "Al": {"Vzz_1e21_V_per_m2": 0.63, "asymmetry": 0.83, "Vzz_axis": "at right angles to c", "isotope": "27Al", "quadrupole_coupling_size_MHz": 2.23, "highest_NQR_line_MHz": 0.607}, "Ge": {"Vzz_1e21_V_per_m2": -2.5, "asymmetry": 0.0, "isotope": "73Ge", "quadrupole_coupling_size_MHz": 11.9, "highest_NQR_line_MHz": 1.98}}}, "ground_state": {"method": "r²SCAN", "program": "dft", "energy_above_hull_meV_per_atom": 39, "magnetic_order": "none"}, "notes_on_the_results": {"notes": ["In 10²¹ V/m², Vzz comes out as −0.86 (asymmetry 0.00) at Ag. That isn't given as a value, since it changes much with the k-points.", "By Löwdin's projections, Al's p orbital along the axis of Vzz holds 0.78 electrons, and the two across it 0.91 each on average. These counts move charge from anions to cations, so they compare only between sites with like neighbours, and to about 0.03 electron. In our tests an imbalance of under 0.2 electron followed the gradient poorly.", "At Mg and Ge, a coarser mesh of k-points may change the gradient by up to a quarter, or by 0.04 × 10²¹ V/m² where it is small.", "Where the asymmetry is near 1, Vzz's sign and axis say little."]}, "run_times": {"this_property": ["r²SCAN single point with electric field gradients (9 atoms, 2,880 k-points): 13 s on 16 vCPUs (AMD EPYC).", "r²SCAN single point with electric field gradients (9 atoms, 1,500 k-points): 33 s on 4 vCPUs (AMD EPYC).", "r²SCAN single point (9 atoms, 768 k-points): 28 s on 4 vCPUs (AMD EPYC).", "Together these used 7.5 vCPU-minutes."]}}